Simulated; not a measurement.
{"formula": "NaIn2UBr6", "space_group": "R3", "property": "orbital make-up of the electronic states", "method": {"name": "r²SCAN+U (U = 1 eV on uranium), with Löwdin's projections of the states", "program": "dft", "known_error": "We haven't tested it with a U on an f shell, and without a U another choice of orbitals often changes a share by 10 to 60% of itself, and typically moves a centre by 0.1 eV, or by 0.3 for an early metal's d and 0.7 for a metal's p."}, "notes": ["The DFT code projects the states on free atoms' orbitals, made orthogonal by Löwdin's method, and our own script averages over energy, so counts and shares are approximate.", "A shell's centre is the mean energy of the middle 80% of its filled states, over all its element's atoms, and its marks are the means around their 10% and 90% points. Its count includes its share of the bonds, so a formally empty shell has one too.", "Energies are from the valence-band top, and states are counted down to −12 eV, or −17 for In 5s, In 5p, U 6d and Br 4p. A shell may have gaps between its marks, so its centre is a mean and needn't be a level. Weight in a distant band can pull a mark far out, and the centre too.", "The U lowers the filled states of the shell that it acts on and raises the empty ones, so these figures depend on its size.", "In reality the 5f states of U are much changed by spin–orbit coupling and by correlation, which are left out, so their figures are only a rough guide.", "The shares of the highest filled and the lowest empty state are means over any states that are degenerate with them. Those within 0.3 eV can differ, since a flatter band nearby can outweigh that state.", "The rest of the states lies in shells that aren't named, such as most elements' outer s, or in no orbital, as between the atoms. Most metals' empty p shells aren't projected on, so their neighbours' counts and shares take in part of that weight.", "The d shell of U is wide enough to take in part of the neighbours' states, so its weight in the filled states can be too high.", "These states are calculated without spin–orbit coupling, which would split Br 4p and In 5p.", "The remaining notes are on the crystal's structure and ground state.", "The ground state's moments on uranium are the spins alone, without the orbital moments that spin–orbit coupling brings. The real moments on uranium, and their order, may be quite different, or they may vanish.", "In our tests on UO₂, CeO₂ and CeF₃, the gap in r²SCAN+U was about 1 to 3 eV too narrow (against the measured gaps in Chen and Kaltsoyannis, J. Phys. Chem. C 126, 11426, 2022; Lukens et al., Chemical Science, 2023; and Itoh et al., Journal of Luminescence, 2009).", "With spin–orbit coupling a gap in r²SCAN+U is usually too narrow, so it needn't be nearer the real one than the gap without.", "r²SCAN+U can choose the wrong magnetic order, or give one to a crystal that really has none."], "caution": "The crystal's structure or ground state is in some doubt; see the notes after the results.", "structure": {"cell": {"a": 8.011, "c": 19.701}, "sites": [["Na", "3a", 0, 0, 0], ["In", "3a", 0, 0, 0.2135], ["In", "3a", 0, 0, 0.7185], ["U", "3a", 0, 0, 0.5045], ["Br", "9b", 0.0123, 0.595, 0.7624], ["Br", "9b", 0.024, 0.415, 0.2646]], "relaxed_in": "r²SCAN+U (U = 1 eV on uranium)", "starting_structure": "a calculated one from the Alexandria database"}, "values": {"filled_shells": {"In 5s": {"electrons_per_atom": 2.0, "centre_eV": -3.39, "lower_mark_eV": -5.3, "upper_mark_eV": -1.6}, "In 5p": {"electrons_per_atom": 0.7, "centre_eV": null, "lower_mark_eV": null, "upper_mark_eV": -2.6}, "U 6d": {"electrons_per_atom": 1.7, "centre_eV": null, "lower_mark_eV": null, "upper_mark_eV": -2.9}, "U 5f": {"electrons_per_atom": 3.2, "centre_eV": -0.1, "lower_mark_eV": -1.8, "upper_mark_eV": 0.0}, "Br 4p": {"electrons_per_atom": 5.4, "centre_eV": -3.37, "lower_mark_eV": -4.5, "upper_mark_eV": -2.4}}, "shares_within_0.3_eV_of_the_valence_band_top_percent": {"U 5f": 95, "Br 4p": 4, "In 5p": 1}, "shares_within_0.3_eV_of_the_conduction_band_bottom_percent": {"In 5p": 44, "U 5f": 28, "U 6d": 15, "Br 4p": 6, "the rest": 7}, "shares_of_the_highest_filled_state_percent": {"U 5f": 91, "Br 4p": 7, "In 5s": 1}, "shares_of_the_lowest_empty_state_percent": {"In 5p": 55, "U 6d": 25, "Br 4p": 10, "U 5f": 2, "In 5s": 1, "the rest": 7}, "other_spins_edge_below_the_valence_band_top_eV": 1.47, "other_spins_edge_above_the_conduction_band_bottom_eV": 0.11, "top_and_bottom_have_opposite_spins": false}, "ground_state": {"method": "r²SCAN+U", "program": "dft", "energy_above_hull_meV_per_atom": 28, "magnetic_order": "ferromagnetic", "kind_of_order_is_decided_in_this_method": false}, "notes_on_the_results": {"notes": ["Part of In 5p lies far down, among the s bands, which pull its lower mark down to −15.4 eV, and can pull its centre too, which comes out at −4.85 eV, so neither is given as a value.", "Part of U 6d lies far down, among the s bands, which pull its lower mark down to −15.6 eV, and can pull its centre too, which comes out at −5.49 eV, so neither is given as a value.", "The remaining notes are on the crystal's structure and ground state.", "The magnetic order is undecided, since the lowest states are too close to rank with confidence. The spins lie 8.0 Å or more apart and hardly couple, so they would be paramagnetic at all but the lowest temperatures.", "The gap depends on the order: in r²SCAN+U and on the same k-points, another state, with opposed spins and no net moment, has a gap that is 0.06 eV wider.", "The electrons with a U may settle in several states, and this is the lowest that a search found in this cell."]}, "run_times": {"this_property": ["r²SCAN+U single point with density of states (10 atoms, 4×4×4 k-mesh, 9×9×9 k-mesh for the density of states, spin-polarised): 2.7 min on 16 vCPUs (Intel Xeon)."]}}